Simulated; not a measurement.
{"formula": "Sr2CaRh2", "space_group": "Immm", "property": "Bader charges", "method": {"name": "r²SCAN, with Bader's analysis of the density", "program": "our DFT code", "known_error": "In our tests on over 100 crystals, our DFT code's and VASP's mean charges of an element differed by 0.01 e in the median, and by about 0.3 e at most, in perchlorates, where our DFT code's match a calculation with all the electrons."}, "notes": ["A Bader charge is not an oxidation state: in a salt it's usually smaller, and in an alloy it also counts how the atoms share the space.", "Our own script averages the atoms' charges, and gives any maximum of the density on a bond between two like atoms of a non-metal or metalloid to those atoms.", "Electrons between the atoms, as in an electride, count as an atom's unless the density has a maximum there."], "values": {"mean_charges_e": {"Sr": 1.21, "Ca": 1.17, "Rh": -1.79}, "mean_basin_volumes_Å3": {"Sr": 21.5, "Ca": 16.4, "Rh": 37.0}}, "structure": {"cell": {"a": 4.45, "b": 6.36, "c": 9.431}, "sites": [["Sr", "4i", 0, 0, 0.3042], ["Ca", "2b", 0, 0.5, 0.5], ["Rh", "4g", 0, 0.2931, 0]], "relaxed_in": "r²SCAN", "starting_structure": "a calculated one from the Alexandria database"}, "ground_state": {"method": "r²SCAN", "program": "our DFT code", "energy_above_hull_meV_per_atom": 59, "magnetic_order": "none"}, "run_times": {"this_property": ["Our DFT code, r²SCAN single point with Bader charges (5 atoms, 768 k-points): 14 s on 4 vCPUs (AMD EPYC)."]}}